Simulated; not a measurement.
{"formula": "SrBi2Se4", "space_group": "R-3m", "property": "one free layer's structure and bands, and the energy to peel it off the crystal", "method": {"name": "r²SCAN+rVV10, with HSE06 for the gap that is marked so", "program": "dft", "known_error": "In our tests its exfoliation energies lay within the wide scatter of measurements for three crystals and 35% under the one measurement for a fourth, the gaps of 11 monolayers were on average a fifth narrower than tunnelling spectra give on a substrate (which itself narrows them), and the ionisation energies of three dichalcogenides were within 0.15 eV of the usual values on a substrate, so that with the narrow gaps their affinities came out 0.4 to 0.6 eV too large, while wide-gap BN's ionisation energy was 1.5 eV too small. Those tests were all without HSE06."}, "notes": ["Here k is in the reciprocal vectors of the layer's cell.", "The layer's other figures leave out spin–orbit coupling.", "The shortest contact between the crystal's layers is Se–Se.", "The layer was relaxed with about 14 Å of vacuum between its images, keeping its symmetry, and wasn't tested for distortions or unstable vibrations. Its cell is converged to about 0.3% by its stress, with any steps made between relaxations in fixed cells.", "The space group and the ground state are the bulk crystal's, as are the sizes of the errors in the later notes, though their warnings about the method hold for the layer too.", "The remaining notes are on the crystal's structure and ground state.", "The ground state's two gaps alone don't show whether spin–orbit coupling has inverted the bands.", "Without spin–orbit coupling, the gap in r²SCAN+rVV10 of a compound of Pb, Bi or Po can be far wider than the real one, as it is in PbTe and Bi₂Te₃.", "With spin–orbit coupling a gap in r²SCAN+rVV10 is usually too narrow, unless the bands are inverted, so it needn't be nearer the real one than the gap without."], "caution": "Some of these results are doubtful; see the notes after them.", "structure": {"free_layer": {"layer_group_in_its_standard_setting": "p-3m1", "cell": {"a": 4.212, "b": 4.212, "gamma": 120.0}, "columns": ["element", "x", "y", "height_Å"], "atoms": [["Sr", 0.0, 0.0, 0.0], ["Bi", 0.6667, 0.3333, -3.804], ["Bi", 0.3333, 0.6667, 3.804], ["Se", 0.0, 0.0, -5.308], ["Se", 0.3333, 0.6667, -1.863], ["Se", 0.6667, 0.3333, 1.863], ["Se", 0.0, 0.0, 5.308]], "relaxed_in": "r²SCAN+rVV10"}, "bulk_crystal": {"cell": {"a": 4.225, "c": 40.089}, "sites": [["Sr", "3a", 0, 0, 0], ["Bi", "6c", 0, 0, 0.4279], ["Se", "6c", 0, 0, 0.132], ["Se", "6c", 0, 0, 0.287]], "relaxed_in": "r²SCAN+rVV10", "starting_structure": "a calculated one, made by putting other elements into a structure from the Materials Project or the Crystallography Open Database and relaxing it with the learned potential PET-OMat"}}, "values": {"exfoliation_energy_meV_per_Å2": 17.9, "exfoliation_energy_meV_per_atom": 40, "layer_band_gap_eV": 1.53, "layer_gap_is_direct": false, "layer_least_direct_gap_eV": 1.89, "layer_valence_top_at": "a point near k = (0.13, 0.07)", "layer_conduction_bottom_at": "Γ", "layer_band_gap_hse06_eV": 1.8, "layer_band_gap_with_spin_orbit_eV": 0.94, "layer_ionisation_energy_eV": 6.41, "layer_electron_affinity_eV": 4.88, "layer_magnetic_order": "none", "layer_thickness_between_outermost_nuclei_Å": 10.62, "layer_strain_when_freed_percent": -0.3, "layer_spacing_in_the_crystal_Å": 13.36, "shortest_contact_between_layers_Å": 3.7}, "ground_state": {"method": "r²SCAN+rVV10", "program": "dft", "energy_above_hull_meV_per_atom": 37, "magnetic_order": "none"}, "notes_on_the_results": {"notes": ["Where the edges lie is less sure than the gap, since other valleys may come close.", "In HSE06, by the DFT code, at the same positions and without spin–orbit coupling, the layer's gap is 1.80 eV, indirect by 0.36 eV. The crystal's gap in HSE06 is 1.21 eV.", "In the DFT code's r²SCAN+rVV10, the layer's gap is 0.94 eV with spin–orbit coupling and 1.53 eV without."]}, "run_times": {"this_property": ["r²SCAN+rVV10 single point, 7 runs (7 atoms): from 8 s (25 k-points, cell with vacuum) to 17 s (192 k-points) on 4 vCPUs (AMD EPYC), summing to 91 s.", "r²SCAN+rVV10 single point (7 atoms, 192 k-points): 8 s on 16 vCPUs (AMD EPYC).", "r²SCAN+rVV10 relaxation in a fixed cell, 3 runs (7 atoms, 64 k-points, cell with vacuum): from 14 s (5 steps) to 17 s (4 steps) on 4 vCPUs (AMD EPYC), summing to 47 s.", "r²SCAN+rVV10 single point with band energies, 4 runs (7 atoms, 36 k-points, cell with vacuum): from 13 s (bands at 26 k-points) to 17 s (bands at 33 k-points) on 4 vCPUs (AMD EPYC), summing to 59 s.", "HSE06 single point with band energies (7 atoms, 36 k-points, bands at 1 k-point, cell with vacuum): 24 s on 16 vCPUs (AMD EPYC).", "HSE06 single point (7 atoms, 100 k-points): 16 s on 16 vCPUs (AMD EPYC).", "r²SCAN+rVV10+SOC single point with band energies, 2 runs (7 atoms, 25 k-points, cell with vacuum): 12 s (bands at 12 k-points) and 14 s (with a search for the band edges over many further k-points) on 16 vCPUs (AMD EPYC).", "Together these used 33 vCPU-minutes."]}}